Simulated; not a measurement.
{"formula": "BaSn5", "space_group": "P6/mmm", "property": "sound speeds, the Debye temperature, and rough estimates of the thermal conductivity", "method": {"name": "Christoffel's equation for sound, starting from the crystal as relaxed in BEEF-vdW", "program": "VASP 6.6.1", "run_in": "BEEF-vdW", "by_quantity": ["Debye temperature, longitudinal speed of sound, transverse speed of sound: BEEF-vdW, from the elastic constants"], "in_general": "The elastic constants, from strained cells in the ground state's own method, give the speeds and the Debye temperature. Cahill's model gives the conductivity of a glass, and Slack's formula a rough one for the crystal, with no scattering calculated and the anharmonicity guessed from Poisson's ratio. In our test on 51 measured crystals, with r²SCAN's elastic constants, Slack's was typically off by a factor of 2.6, either way. The ground state's own program gives the stresses. Our own scripts fit the elastic constants to them, and apply the published formulas."}, "caution": "Some of these results are doubtful; see the notes after them.", "structure": {"cell": {"a": 5.477, "c": 7.304}, "sites": [["Ba", "1a", 0, 0, 0], ["Sn", "1b", 0, 0, 0.5], ["Sn", "4h", "1/3", "2/3", 0.2911]], "relaxed_in": "BEEF-vdW", "starting_structure": "a calculated one from the Materials Project"}, "values": {"longitudinal_sound_speed_of_a_polycrystal_in_km/s": 2.78, "shear_sound_speed_of_a_polycrystal_in_km/s": 1.42, "Debye_mean_of_the_sound_speeds_in_km/s": 1.55, "highest_sound_speed_in_any_direction_in_km/s": 2.96, "lowest_sound_speed_in_any_direction_in_km/s": 1.06, "acoustic_impedance_of_a_polycrystal_in_MRayl": 17.8, "Debye_temperature_from_the_elastic_constants_in_K": 146, "least_lattice_thermal_conductivity_at_300_K_by_Cahill's_model_in_W/(m_K)": 0.31, "lattice_thermal_conductivity_at_300_K_by_Slack's_formula_in_W/(m_K)": null}, "notes_on_the_results": {"notes": ["Sound, from the elastic constants by VASP's BEEF-vdW: in a polycrystal 2.78 km/s lengthwise and 1.42 in shear, from a bulk modulus of 32.1 GPa, a shear modulus of 12.9 GPa and a density of 6.40 g/cm³. Its acoustic impedance is 17.8 MRayl.", "The three waves' speeds in km/s are 2.96, 1.59 and 1.06 along a; 2.85, 1.59 and 1.59 along c. Over all directions they range from 1.06 to 2.96.", "Debye temperature: 146 K, from a mean speed of 1.55 km/s, which is over the single crystal's directions and weights the slowest waves most.", "Cahill's model gives 0.31 W/(m K) at 300 K for the conductivity that its lattice would have as a glass, which is roughly the least that it could have.", "In BEEF-vdW it is a metal, whose electrons carry and scatter heat, so Slack's estimate is left out.", "A strain moves atoms by up to 0.07 Å, so a constant may depend on the strain's size."]}, "run_times": {"this_calculation": ["The learned potential PET-OMat, finite-difference Hessian to precondition DFT's relaxation, 5 runs (6 atoms): 11 to 14 s each on 4 vCPUs (AMD EPYC), summing to 66 s.", "VASP, BEEF-vdW relaxation in a fixed cell for the elastic constants, 5 runs (6 atoms, 1,690 k-points): from 12 min (3 steps) to 52 min (6 steps) on 16 vCPUs, summing to 2.0 h.", "VASP, BEEF-vdW single point for the elastic constants (6 atoms, 1,690 k-points): 3.6 min on 16 vCPUs (AMD EPYC).", "Together these used 33 vCPU-hours."]}}